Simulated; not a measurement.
{"formula": "CsK2Ho(PO4)2", "space_group": "P-3m1", "property": "phonon spectrum", "method": {"name": "harmonic phonons by finite displacements in r²SCAN", "program": "Our DFT code for the forces and phonopy 4.13 for the interpolation, with our own scripts for the force constants and sums", "known_error": "In our tests of r²SCAN on insulators without moments, the highest optical frequency at Γ, without any longitudinal shift, was typically 1.3% from the measured one (91 crystals) and the entropy at 298 K 1.2% (62), with nine in ten within about 6 and 4%, but one soft polar mode was 30% too low."}, "notes": ["The force constants are from frozen waves at 4 distinct wavevectors, on a superlattice that is at least 11 Å across.", "The LO–TO splitting is from Born charges and ε∞ found by perturbation theory in our DFT code with r²SCAN.", "The optical frequencies at Γ are without the shift of the longitudinal modes.", "The sums over the modes are given whether or not the crystal survives to each temperature, and leave out anharmonicity and thermal expansion.", "The sums also lack the part of the 4f electrons that are held in the core.", "An instability between the calculated wavevectors could be missed, as could a weak one to a uniform strain.", "The Debye temperature is that of a Debye spectrum with the same mean frequency, and can lie far from the usual one, which rests on the sound waves.", "The dispersion's lines are in the reciprocal axes of the conventional cell, and run from Γ up to the wave that doubles the primitive cell. A point with * is interpolated, which is least sure for the lowest branches, and can make a real mode imaginary. At ζ = 0 the longitudinal modes have their shift for that direction.", "Our tests of these vibrations against measurement had no crystal with a partly filled 4f shell in the core.", "The remaining notes are on the crystal's structure and ground state.", "Ho is calculated as trivalent, with its 4f electrons held in the core, so their moment and levels are left out. Its PAW file is pslibrary's, regenerated with an added f projector that was set by agreement with VASP.", "The gap in r²SCAN is usually too narrow, but the 4f levels that are left out, above all Pr's and Tb's, can really lie inside a wide gap, and make the real one narrower still."], "values": {"has_imaginary_modes": false, "highest_frequency_cm-1": 1170, "optical_frequencies_at_gamma_cm-1": [59, 59, 64, 64, 96, 102, 106, 111, 130, 130, 146, 146, 148, 148, 155, 192, 192, 196, 196, 216, 223, 383, 383, 409, 409, 531, 555, 576, 576, 580, 580, 972, 972, 975, 978, 978, 999, 1102, 1159], "highest_longitudinal_frequency_at_gamma_cm-1": 1170, "frequencies_at_zone_boundary_cm-1": {"A": [29, 29, 46, 46, 63, 63, 69, 88, 102, 103, 117, 134, 134, 142, 142, 155, 160, 160, 177, 177, 201, 201, 239, 268, 386, 386, 407, 407, 551, 552, 578, 578, 578, 578, 973, 973, 977, 977, 986, 999, 1159, 1170], "M": [46, 54, 56, 74, 88, 91, 96, 98, 102, 107, 127, 141, 148, 148, 149, 164, 174, 176, 179, 198, 201, 203, 216, 232, 379, 397, 401, 409, 537, 542, 576, 581, 588, 595, 975, 975, 977, 981, 987, 1104, 1118, 1124], "L": [52, 53, 54, 80, 80, 84, 88, 99, 102, 123, 135, 138, 146, 151, 160, 164, 170, 178, 180, 195, 203, 203, 212, 222, 380, 399, 403, 409, 535, 540, 577, 580, 590, 593, 974, 975, 977, 982, 990, 1089, 1115, 1134]}, "dispersion_cm-1": {"(ζ, 0, 0)": {"ζ = 0": [0, 0, 0, 59, 59, 64, 67, 96, 101, 106, 111, 130, 134, 146, 146, 148, 150, 155, 192, 192, 196, 217, 223, 282, 383, 386, 409, 409, 531, 555, 576, 580, 580, 583, 972, 975, 978, 978, 999, 1085, 1102, 1159], "ζ = 1/4*": [41, 48, 58, 67, 73, 83, 94, 97, 100, 105, 111, 138, 139, 142, 144, 153, 159, 172, 187, 192, 204, 205, 210, 265, 381, 393, 405, 407, 531, 550, 574, 582, 585, 590, 974, 975, 977, 981, 990, 1097, 1105, 1145], "ζ = 1/2": [46, 54, 56, 74, 88, 91, 96, 98, 102, 107, 127, 141, 148, 148, 149, 164, 174, 176, 179, 198, 201, 203, 216, 232, 379, 397, 401, 409, 537, 542, 576, 581, 588, 595, 975, 975, 977, 981, 987, 1104, 1118, 1124]}, "(ζ, ζ, 0)": {"ζ = 0": [0, 0, 0, 59, 59, 64, 67, 96, 101, 106, 111, 130, 134, 146, 146, 148, 150, 155, 192, 192, 196, 217, 223, 282, 383, 386, 409, 409, 531, 555, 576, 580, 580, 583, 972, 975, 978, 978, 999, 1085, 1102, 1159], "ζ = 1/3*": [26, 55, 55, 85, 90, 90, 99, 99, 122, 128, 128, 128, 137, 152, 152, 177, 179, 179, 186, 186, 194, 211, 211, 219, 380, 396, 396, 412, 539, 539, 570, 581, 596, 596, 971, 971, 979, 991, 991, 1110, 1113, 1113], "ζ = 1/2": [46, 54, 56, 74, 88, 91, 96, 98, 102, 107, 127, 141, 148, 148, 149, 164, 174, 176, 179, 198, 201, 203, 216, 232, 379, 397, 401, 409, 537, 542, 576, 581, 588, 595, 975, 975, 977, 981, 987, 1104, 1118, 1124]}, "(0, 0, ζ)": {"ζ = 0": [0, 0, 0, 59, 59, 64, 64, 96, 101, 106, 130, 130, 134, 146, 146, 148, 148, 155, 192, 192, 196, 196, 223, 278, 383, 383, 409, 409, 550, 555, 576, 576, 580, 580, 972, 972, 978, 978, 986, 999, 1159, 1170], "ζ = 1/4*": [28, 28, 39, 43, 43, 68, 68, 95, 101, 111, 121, 132, 132, 143, 143, 154, 154, 155, 185, 185, 200, 200, 231, 274, 384, 384, 408, 408, 550, 554, 577, 577, 579, 579, 973, 973, 977, 977, 986, 999, 1159, 1170], "ζ = 1/2": [29, 29, 46, 46, 63, 63, 69, 88, 102, 103, 117, 134, 134, 142, 142, 155, 160, 160, 177, 177, 201, 201, 239, 268, 386, 386, 407, 407, 551, 552, 578, 578, 578, 578, 973, 973, 977, 977, 986, 999, 1159, 1170]}}, "density_of_states": {"bin_width_cm-1": 100, "percent_of_modes": [18, 31, 9, 5, 4, 14, 0, 0, 0, 12, 2, 5]}, "mean_frequency_cm-1": 392, "mean_frequency_by_element_cm-1": {"Cs": 66, "K": 126, "Ho": 145, "P": 645, "O": 467}, "debye_temperature_of_the_mean_frequency_K": 752, "widest_gap_cm-1": 373, "branch_groups": [{"branches": 24, "range_cm-1": [0, 282], "kinetic_energy_percent": {"O": 43, "K": 25, "Cs": 12, "Ho": 12}}, {"branches": 4, "range_cm-1": [379, 412], "kinetic_energy_percent": {"O": 99}}, {"branches": 2, "range_cm-1": [530, 555], "kinetic_energy_percent": {"O": 75, "P": 24}}, {"branches": 4, "range_cm-1": [570, 597], "kinetic_energy_percent": {"O": 67, "P": 32}}, {"branches": 8, "range_cm-1": [970, 1170], "kinetic_energy_percent": {"O": 70, "P": 30}}], "zero_point_energy_meV_per_atom": 72.9, "vibrational_free_energy_meV_per_atom": {"50 K": 72, "100 K": 69, "200 K": 56, "298 K": 34, "600 K": -67, "1000 K": -254}, "vibrational_entropy_J_per_K_mol_atoms": {"50 K": 3.0, "100 K": 8.6, "200 K": 17.7, "298 K": 24.4, "600 K": 38.7, "1000 K": 50.6}, "isochoric_heat_capacity_J_per_K_mol_atoms": {"50 K": 5.5, "100 K": 10.7, "200 K": 15.5, "298 K": 18.3, "600 K": 22.3, "1000 K": 23.9}, "isochoric_specific_heat_at_298_K_J_per_g_K": 0.452, "mean_on_site_force_constant_N_per_m": {"Cs": 40, "K": 40, "Ho": 270, "P": 1008, "O": 318}, "rms_displacement_along_one_axis_at_298_K_Å": {"Cs": 0.127, "K": 0.13, "Ho": 0.077, "P": 0.077, "O": 0.131}, "rms_displacement_along_one_axis_at_0_K_Å": {"Cs": 0.046, "K": 0.062, "Ho": 0.031, "P": 0.041, "O": 0.068}, "rms_displacement_by_axis_at_298_K_Å": {"Cs": {"c": 0.106, "perpendicular to c": 0.136}, "K": {"c": 0.155, "perpendicular to c": 0.115}, "Ho": {"c": 0.092, "perpendicular to c": 0.068}, "P": {"c": 0.085, "perpendicular to c": 0.072}, "O": {"c": 0.14, "perpendicular to c": 0.127}}}, "structure": {"cell": {"a": 5.651, "c": 7.955}, "sites": [["Cs", "1a", 0, 0, 0], ["K", "2d", "1/3", "2/3", 0.254], ["Ho", "1b", 0, 0, 0.5], ["P", "2d", "1/3", "2/3", 0.7313], ["O", "2d", "1/3", "2/3", 0.9214], ["O", "6i", 0.1849, 0.8151, 0.6624]], "relaxed_in": "r²SCAN", "starting_structure": "a measured one from the Crystallography Open Database"}, "ground_state": {"method": "r²SCAN", "program": "our DFT code", "energy_above_hull_meV_per_atom": 0, "magnetic_order_without_4f_moments": "none"}, "notes_on_the_results": {"notes": ["The zone's boundary is listed only where a wave doubles the cell. The softest mode there has 56% of its kinetic energy on O, 30% on Cs and 11% on K. O moves furthest."]}, "run_times": {"this_property": ["Our DFT code, r²SCAN single point, 15 runs (14 atoms, 4×4×4 k-mesh): 10 to 20 s each on 4 vCPUs (AMD EPYC), summing to 4.6 min.", "Our DFT code, r²SCAN single point, 34 runs (28 atoms, 32 k-points): 12 to 18 s each on 16 vCPUs (AMD EPYC), summing to 7.8 min.", "Our DFT code, r²SCAN DFPT permittivity and Born charges with their ground state (14 atoms, 48 k-points): 30 s on 16 vCPUs (AMD EPYC).", "phonopy, phonon spectrum and thermal properties from given force constants (14 atoms): 4 s on 4 vCPUs (AMD EPYC).", "phonopy, phonon density of states from given force constants (14 atoms): 3 s on 4 vCPUs (AMD EPYC).", "phonopy, phonon dispersion from given force constants (14 atoms): 2 s on 4 vCPUs (AMD EPYC).", "Together these used 2.5 vCPU-hours."]}}